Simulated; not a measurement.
{"formula": "InGaAlSb3", "space_group": "Imm2", "property": "point defect", "of": {"defect": "C on Sb's site", "site": ["Sb", "2b", 0, 0.5, 0.5911]}, "method": {"name": "DD-RSH-CAM supercell at one k-point, with the atoms held where r²SCAN+rVV10 left them after a search in PBEsol, and corrected for its size", "program": "VASP 6.6.1, with our DFT code for the band gap and the permittivities, and pydefect 0.10.1 for the correction", "known_error": "Four deep acceptors' levels were 0.4 to 1.2 eV deeper than measured."}, "notes": ["Only the nearest neighbours are listed, so longer bonds may be left out.", "A shallow level's depth isn't the hybrid's own, since the model takes its mass and permittivity from the study in r²SCAN.", "The remaining notes are on the crystal's structure and ground state.", "Without spin–orbit coupling, a narrow gap in r²SCAN+rVV10 of a compound of Sb, Te, Hg or Tl can be too wide as well as too narrow.", "With spin–orbit coupling a gap in r²SCAN+rVV10 is usually too narrow, so it needn't be nearer the real one than the gap without."], "caution": "Some of these results are doubtful; see the notes after them.", "values": {"host_band_gap_eV": 1.04, "stable_charges": [0, -1], "transition_levels": [{"charges": "0/-1", "above_valence_band_eV": 0.02, "below_conduction_band_eV": 1.02, "kind": "shallow acceptor"}]}, "structure": {"cell": {"a": 4.417, "b": 4.424, "c": 18.834}, "sites": [["In", "2a", 0, 0, 0], ["Ga", "2a", 0, 0, 0.3305], ["Al", "2a", 0, 0, 0.6705], ["Sb", "2b", 0, 0.5, 0.2509], ["Sb", "2b", 0, 0.5, 0.5911], ["Sb", "2b", 0, 0.5, 0.9095]], "relaxed_in": "r²SCAN+rVV10", "starting_structure": "a calculated one from the Materials Project"}, "ground_state": {"method": "r²SCAN+rVV10", "program": "our DFT code", "energy_above_hull_meV_per_atom": 13, "magnetic_order": "none"}, "notes_on_the_results": {"notes": ["Charges from +1 to −1 were calculated, in a supercell of 54 atoms whose images lie 13.3 Å apart. There, at one mean-value k-point, away from Γ, VASP relaxed ten defect structures with PBEsol, and then, with r²SCAN+rVV10, the best at each charge that the defect held. A relaxation stops, often at its first step in the second functional, once it is predicted to gain under 4 meV more in the first or 8 meV in the second, and that gain is counted. One that runs out of steps may have up to 50 meV left. The size correction (after Kumagai and Oba) uses a static permittivity of 14.6 to 14.9 by axis. Of three sites it is on the one that is lowest at a charge of −1, by 0.05 and 0.55 eV in PBEsol. Its other charges were started only there, and on another site its levels may differ.", "VASP then ran DD-RSH-CAM on two of the defect's structures and on the perfect cell, with the atoms held. Those are the states that were stable in r²SCAN or might become so, and the hybrid hasn't tested any other charge. The valence-band top is the perfect cell's highest level, moved by r²SCAN's step from its k-point to the true top, and the gap of 1.0 eV is DD-RSH-CAM's by our DFT code. These values leave out spin–orbit coupling, which narrows the ground state's gap by 0.20 eV. DD-RSH-CAM's share of exact exchange falls from 100% at short range to 8% at long range, which is the inverse of the crystal's electronic permittivity, and is half way between at 0.4 Å.", "As the Fermi level rises through the gap, the defect's charge goes from 0 to −1. (0/−1) is shallow: no deeper state of its hole was found, and a hydrogen-like model with a calculated band mass of 0.34 free-electron masses binds it by roughly 0.021 eV. No positive state was found to be stable in the gap.", "Counting from the valence-band top, the study from r²SCAN+rVV10's energies, in HSE06's gap of 0.9 eV, has (0/−1) shallow, about 0.021 eV from the valence-band top by a hydrogen-like model.", "At a charge of −1, it has 2 Al at 2.03 Å and 2 In at 2.31 Å, where Sb had 2 Al at 2.67 Å and 2 In at 2.80 Å.", "In DD-RSH-CAM some of the charge is in a band at a charge of 0, so that state is left out.", "These further numbers aren't settled. A state at a charge of 0 isn't counted, since some of the charge is in a band. If it is counted, then by DD-RSH-CAM's own states, at 0 and −1, (0/−1) lies 0.11 eV above the valence-band top. The energy of so spread a hole depends on the cell. At its one k-point, the perfect crystal's highest filled level lies 0.17 eV below the valence-band top, and the hole gains up to 0.12 eV by exchange with itself."]}, "run_times": {"this_property": ["Our DFT code, r²SCAN DFPT permittivity and Born charges with their ground state (6 atoms, 200 k-points, further k-points of its own for the field's response): 41 s on 16 vCPUs (AMD EPYC).", "Our DFT code, RPA@r²SCAN dielectric matrix at one q-point with its ground state (6 atoms, 9 k-points, 768 empty bands, 150 eV screening cutoff): 25 s on 16 vCPUs (AMD EPYC).", "Our DFT code, DD-RSH-CAM single point (6 atoms, 72 k-points): 41 s on 16 vCPUs (AMD EPYC).", "Our DFT code, DD-RSH-CAM's screened stand-in single point with band energies (6 atoms, 72 k-points, bands at 2 k-points): 75 s on 16 vCPUs (AMD EPYC).", "Our DFT code, r²SCAN single point, 2 runs (6 atoms): 11 s (48 k-points) and 31 s (200 k-points) on 4 vCPUs (AMD EPYC).", "Our DFT code, r²SCAN single point with band energies, 2 runs (6 atoms, 147 k-points): 13 s (bands at 4 k-points) and 29 s (bands at 110 k-points) on 4 vCPUs (AMD EPYC).", "Our DFT code, HSE06 single point with band energies (6 atoms, 72 k-points, bands at 2 k-points): 49 s on 16 vCPUs (AMD EPYC).", "Our DFT code, r²SCAN single point with band energies (6 atoms, 147 k-points, bands at 4 k-points): 10 s on 4 vCPUs (AMD EPYC).", "Our DFT code, r²SCAN DFPT Γ-point phonons, permittivity and Born charges with their ground state (6 atoms, 200 k-points, further k-points of its own for the field's response): 73 s on 16 vCPUs (AMD EPYC).", "pydefect, finite-size charge corrections, 10 runs: 2 s each on 4 vCPUs, summing to 20 s.", "Its runs, timed or not, include those on the perfect crystal, and the semilocal search for the defect's structures."]}}